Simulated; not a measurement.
{"formula": "TlCoMnSe3", "space_group": "P2_1/m", "property": "electric field gradients and quadrupole couplings", "method": {"name": "r²SCAN", "program": "dft", "known_error": "In our tests on 74 crystals, none a known magnet or with a U, 83 quadrupole couplings lay typically 10% from the measured ones, but small ones can be far off, and in four salts with nearly degenerate d orbitals Fe's Mössbauer splittings were mostly 1.6 to 3 times too large."}, "notes": ["The gradients are for atoms at rest. Vzz is the tensor's principal value of largest size. A coupling is the size of eQVzz/h, for the isotope's tabulated quadrupole moment Q (Stone, IAEA, INDC(NDS)-0833, 2021). A site's number counts its element's sites in the structure's order.", "Spin–orbit coupling is left out, which can move the gradients at and beside Tl. In our tests it moved some heavy elements' by next to nothing, and Bi's in Bi₂Se₃ by over half.", "We haven't compared a gradient at Tl with measurement, so the known error doesn't cover it.", "The gradients are those of the magnetic state, whose order, uneven filling of the orbitals or slight distortion can give a site a gradient or an asymmetry that the structure's symmetry forbids. Where it makes a site's atoms differ, the largest is given. An NQR line leaves out the hyperfine field of that order, which would split it.", "The remaining notes are on the crystal's structure and ground state.", "r²SCAN can give a metal moments that are too large, or that the real one lacks, and can choose the wrong order."], "caution": "Some of these results are doubtful; see the notes after them.", "structure": {"cell": {"a": 7.54, "b": 3.699, "c": 11.284, "beta": 106.19}, "sites": [["Tl", "2e", -0.0141, 0.25, 0.1985], ["Co", "2e", 0.493, 0.25, 0.9013], ["Mn", "2e", 0.5201, 0.25, 0.3748], ["Se", "2e", 0.3054, 0.25, 0.6929], ["Se", "2e", 0.2984, 0.25, 0.0377], ["Se", "2e", 0.6992, 0.25, 0.6107]], "relaxed_in": "r²SCAN", "starting_structure": "a calculated one from the Alexandria database"}, "values": {"sites": {"Tl": {"Vzz_1e21_V_per_m2": -4.9, "asymmetry": 0.48}, "Co": {"Vzz_1e21_V_per_m2": 3.62, "asymmetry": 0.69, "Vzz_axis": "towards a neighbouring Se", "isotope": "59Co", "quadrupole_coupling_size_MHz": 36.7, "highest_NQR_line_MHz": 7.47}, "Mn": {"Vzz_1e21_V_per_m2": 1.63, "asymmetry": 0.57, "isotope": "55Mn", "quadrupole_coupling_size_MHz": 13.0, "highest_NQR_line_MHz": 3.7}, "Se1": {"Vzz_1e21_V_per_m2": -8.08, "asymmetry": 0.41}, "Se2": {"Vzz_1e21_V_per_m2": 3.54, "asymmetry": 0.15}, "Se3": {"Vzz_1e21_V_per_m2": -5.88, "asymmetry": 0.11}}}, "ground_state": {"method": "r²SCAN", "program": "dft", "energy_above_hull_meV_per_atom": 46, "magnetic_order": "antiferromagnetic"}, "notes_on_the_results": {"notes": ["By Löwdin's projections, Co's d orbitals hold 7.58 electrons, and dxy + dx²−y² − (dxz + dyz)/2 − dz² is +0.10, with z along the axis of Vzz. These counts move charge from anions to cations, so they compare only between sites with like neighbours, and to about 0.03 electron. A positive imbalance makes Vzz more positive, but uneven p orbitals, which aren't counted, often outweigh it.", "At Tl, Mn, Se1, Se2 and Se3, a coarser mesh of k-points may change the gradient by up to a quarter, or by 0.04 × 10²¹ V/m² where it is small.", "The remaining notes are on the crystal's structure and ground state.", "The crystal's relaxation moved far from the starting structure.", "The ground state's bands, in r²SCAN, touch or overlap only slightly, and that functional can close a real gap."]}, "run_times": {"this_property": ["r²SCAN single point with electric field gradients, 2 runs (12 atoms, spin-polarised): 4.2 min (330 k-points) and 6.1 min (630 k-points) on 16 vCPUs (Intel Xeon).", "r²SCAN single point (12 atoms, 378 k-points, spin-polarised): 4.0 min on 16 vCPUs (Intel Xeon).", "Together these used 3.8 vCPU-hours."]}}